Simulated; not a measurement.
{"property": "formation energy and charge levels of a defect in a 2D semiconductor or insulator", "host": "monolayer WSi₂N₄ (MoSi₂N₄ type (α₁))", "formula": "WSi2N4", "defect": "O on an inner site of N", "symbol": "O_N(inner)", "series": ["Atoms on an inner site of N, in monolayer WSi₂N₄, with what is put in changing", "Monolayers with O on the site of an anion, with the host changing"], "method": "Plane-wave PAW DFT in our DFT code, on a free-standing monolayer that repeats only in its plane, with no symmetry and no vibrations. r²SCAN+rVV10 made 67 rough relaxations in a cell of 112 sites at one k-point, from different sites, remade bonds, random moves and net spins, and from the lowest neutral shapes among 120 relaxations in the learned potential PET-MAD and in another. r²SCAN+rVV10 relaxed the lowest few at each charge in the main cell of 252 sites at Γ, and HSE06, which has no dispersion here, relaxed the lowest few of those, and each charge's shape at the next. r²SCAN+rVV10 also tried HSE06's lowest. rev-vdW-DF2 relaxed only r²SCAN+rVV10's lowest, or failing that HSE06's. Each of these three functionals has its own lattice, which is held. Forces were brought under 0.025 eV/Å. The charges from −2 to +2 were tried. The screened hybrid is a single point on HSE06's structure. It is r²SCAN with a share of exact exchange that follows the sheet's calculated screening, from 11% at short range to 100% at long range. Spin–orbit coupling is only in the values that name it, which are single points with any moment along the normal. Each listed charge's lowest state in the main cell was tested by our DFT code's search for lower electronic states. A charged cell is corrected to a lone defect by our own form of the dielectric-slab correction (after Komsa and others, Phys. Rev. X 4, 031044), with r²SCAN+rVV10's static polarisabilities and the far atoms' potentials.", "lab_check_and_known_error": "This kind missed its lab check for levels, sites and ionisation energies, and passed it for the type of doping. The levels were measured by tunnelling in Mo and W dichalcogenides on substrates, while these sheets are free, and are themselves uncertain by 0.1 to 0.35 eV. With spin–orbit shifts added, HSE06's one-electron levels missed 21 measured depths by 0.30 eV on average (14% of the gap, against a mark of 10%), mostly by being shallower, and ordered 87% of clearly different pairs rightly. Its charge transition levels missed 12 by 0.29 eV (15%), the screened hybrid's by 0.27 (14%), and both ordered only 55% rightly. HSE06 had the measured type of doping in 24 of 26 cases, and the site, shape or spin in 10 of 14, some of them measured on thicker crystals, and two hosts' ionisation energies missed by 3% on average. Before doubtful measurements were set aside those were 25 of 29, 10 of 15 and, for three hosts, 6%. No formation energy was checked against a measurement. In r²SCAN+rVV10, and mostly in Mo and W dichalcogenides, a cell about twice as large moved formation energies and levels by 0.02 eV on average (under 1% of the mean energy or gap), though a shallow carrier's can move by 0.2. In that functional VASP repeated 49 formation energies to 0.02 eV on average (0.7% of their mean size), and 99 levels to under 0.01 eV (0.3% of the gap). In 59 cases from across this kind, a search with three times the starts found an HSE06 state that was over 0.1 eV lower (4% of a typical gap) at 10 of 195 charges, by up to 0.85 eV, though at none in a Mo or W dichalcogenide.", "definitions": "A defect counts as named while its guests stay near their sites and no other atom leaves its own by most of a bond. Other defects of the same atoms, such as swaps, weren't searched in full. Charge transition levels are thermodynamic, between the lowest shapes and spins found at each charge, and include the weakly screened energy of charging a sheet in vacuum. Of the band gaps, only the screened hybrid's and G₀W₀'s have that energy too, so a level just beyond another method's edge (a negative depth) can be inside a free sheet's gap. The screened hybrid's depths can be a few tenths of an eV too large, as its gap is mostly wider than G₀W₀'s and lacks spin–orbit coupling. A substrate or a dielectric would narrow the gap, and make donors and acceptors shallower. A carrier spreads over the cell if its mean weight on the outer half of the atoms is over 60% of that on all. A charge that is only such a carrier isn't counted, and a method that doesn't hold a charge has no value for its levels. A defect that is positive at mid-gap acts as a donor, and one that is negative as an acceptor, while a neutral one may still be a deep trap. There two charges are given where a level lies within 0.1 eV, and a neutral defect's spread carrier counts as given up. The screening length is 2π times the in-plane polarisability. One-electron levels are Kohn–Sham eigenvalues above that method's valence band, aligned by the far atoms with no charge correction. They're among the ten bands on either side of the last filled one, less those that spread over the cell. Without spin or spin–orbit coupling each holds two electrons. HSE06's solid reservoirs have r²SCAN+rVV10's cells, which are scaled to its own minimum unless they hold layers, chains or molecules. In a limit that is rich in one of the host's elements, the monolayer sets the other's, and no further compound is considered. A method in which the monolayer is unstable against its elements has no such limits. Heights count from the bent sheet, and nearest atoms are in Å from the defect's middle, with z along the normal. Moments are Hirshfeld's. A small v is a vacancy.", "notes": ["At the charge +2, r²SCAN+rVV10 didn't hold a further hole at the defect.", "At the charge -2, r²SCAN+rVV10 didn't hold a further electron at the defect."], "host_values": {"lattice_constants_Å": {"HSE06": [2.889], "r²SCAN+rVV10": [2.892], "rev-vdW-DF2": [2.907]}, "bonds_in_HSE06_Å": {"Si–N": [1.73, 1.74], "W–N": [2.08]}, "band_gap_eV": {"HSE06": 2.64, "screened hybrid": 3.26, "r²SCAN+rVV10": 2.24, "rev-vdW-DF2": 2.08, "r²SCAN+rVV10 with spin–orbit coupling": 2.23, "G₀W₀ from r²SCAN, on HSE06's structure": 3.07}, "valence_band_from_the_vacuum_eV": {"HSE06": -5.48, "screened hybrid": -5.79, "r²SCAN+rVV10": -5.22, "rev-vdW-DF2": -5.35, "r²SCAN+rVV10 with spin–orbit coupling": -5.22}, "static_screening_length_in_r²SCAN+rVV10_Å": 46.8, "formation_energy_eV_per_formula_unit": {"HSE06": -7.08, "r²SCAN+rVV10": -7.95, "rev-vdW-DF2": -7.24}}, "formation_energy_when_neutral_eV": {"from O₂ gas and N₂ gas": {"HSE06": 0.07, "r²SCAN+rVV10": -0.14, "rev-vdW-DF2": -0.14}}, "charge_with_the_Fermi_level_at_mid_gap": {"HSE06": "+1", "screened hybrid": "+1", "r²SCAN+rVV10": "+1", "rev-vdW-DF2": "+1"}, "charges_stable_within_the_gap": {"HSE06": [1, -1], "screened hybrid": [1, 0, -1]}, "charge_transition_levels": [{"transition": "(+1/0)", "from_the_vacuum_eV": {"HSE06": -3.59, "screened hybrid": -3.63, "r²SCAN+rVV10": -3.7, "rev-vdW-DF2": -3.94, "r²SCAN+rVV10 with spin–orbit coupling": -3.7}, "above_the_valence_band_eV": {"HSE06": 1.89, "screened hybrid": 2.16, "r²SCAN+rVV10": 1.52, "rev-vdW-DF2": 1.41, "r²SCAN+rVV10 with spin–orbit coupling": 1.52}, "below_the_conduction_band_eV": {"HSE06": 0.75, "screened hybrid": 1.1, "r²SCAN+rVV10": 0.72, "rev-vdW-DF2": 0.67, "r²SCAN+rVV10 with spin–orbit coupling": 0.71}, "notes_on_the_results": {"caution": ["In HSE06 the charge 0 is never the lowest (negative U)."]}}, {"transition": "(0/-1)", "from_the_vacuum_eV": {"HSE06": -3.64, "screened hybrid": -3.51, "r²SCAN+rVV10": -3.58, "rev-vdW-DF2": -4.09, "r²SCAN+rVV10 with spin–orbit coupling": -3.58}, "above_the_valence_band_eV": {"HSE06": 1.84, "screened hybrid": 2.28, "r²SCAN+rVV10": 1.63, "rev-vdW-DF2": 1.26, "r²SCAN+rVV10 with spin–orbit coupling": 1.63}, "below_the_conduction_band_eV": {"HSE06": 0.79, "screened hybrid": 0.98, "r²SCAN+rVV10": 0.61, "rev-vdW-DF2": 0.82, "r²SCAN+rVV10 with spin–orbit coupling": 0.6}, "notes_on_the_results": {"caution": ["In HSE06 the charge 0 is never the lowest (negative U)."]}}, {"transition": "(+1/-1)", "from_the_vacuum_eV": {"HSE06": -3.62, "screened hybrid": -3.57, "r²SCAN+rVV10": -3.64, "rev-vdW-DF2": -4.01, "r²SCAN+rVV10 with spin–orbit coupling": -3.64}, "above_the_valence_band_eV": {"HSE06": 1.87, "screened hybrid": 2.22, "r²SCAN+rVV10": 1.58, "rev-vdW-DF2": 1.33, "r²SCAN+rVV10 with spin–orbit coupling": 1.57}, "below_the_conduction_band_eV": {"HSE06": 0.77, "screened hybrid": 1.04, "r²SCAN+rVV10": 0.67, "rev-vdW-DF2": 0.75, "r²SCAN+rVV10 with spin–orbit coupling": 0.65}}], "agreement_of_the_methods": "HSE06, r²SCAN+rVV10 and rev-vdW-DF2 all put the formation energy from the elements within 0.15 eV of zero. HSE06, screened hybrid, r²SCAN+rVV10 and rev-vdW-DF2 agree on its charge at mid-gap. From the vacuum, the 4 functionals' (+1/0) levels span 0.35 eV, or 13% of HSE06's gap. From the vacuum, the 4 functionals' (0/-1) levels span 0.58 eV, or 22% of HSE06's gap. From the vacuum, the 4 functionals' (+1/-1) levels span 0.44 eV, or 17% of HSE06's gap.", "states": [{"charge": 1, "method": "HSE06", "net_spin_μB": 0, "structure": "One O lies 0.07 Å outwards from a site of N, with 1 Si at 1.75 Å and 3 W at 2.14 Å. From it, that site's other neighbours are 1 N at 2.53 Å.", "Bader_charges_e": ["O -1.43"], "one_electron_levels_in_the_gap_eV": {"HSE06": [], "r²SCAN+rVV10 with spin–orbit coupling": []}, "charge_correction_eV": 1.12, "nearest_atoms": ["O 0.00 0.00 1.31", "Si 0.00 0.00 3.06", "W 0.00 -1.68 -0.01", "W -1.46 0.84 -0.01", "W 1.46 0.84 -0.01", "N 0.00 0.00 -1.22", "N 0.00 1.67 3.45", "N 1.44 -0.83 3.45", "N -1.44 -0.83 3.45", "N -1.44 2.50 1.24", "N 1.44 -2.50 1.24", "N 2.88 0.00 1.24", "N 1.44 2.50 1.24", "N -2.88 0.00 1.24", "N -1.44 -2.50 1.24"]}, {"charge": 0, "method": "HSE06", "net_spin_μB": 1, "structure": "One Si lies 1.10 Å outwards from a site of Si, with 3 N at 1.76 Å. One O lies 0.08 Å inwards from a site of N, with 3 W at 2.04 Å. From it, that site's other neighbours are 1 N at 2.43 Å. Those two sites are 1.74 Å apart, one above the other.", "largest_moments_μB": ["Si 0.66", "N 0.07", "N 0.07", "N 0.07"], "Bader_charges_e": ["Si +2.39", "O -1.17"], "one_electron_levels_in_the_gap_eV": {"HSE06": ["2.52: down, empty, 63% on Si, 31% on N, 6% on W"], "r²SCAN+rVV10 with spin–orbit coupling": ["2.17: empty"]}, "nearest_atoms": ["Si 0.00 0.00 4.08", "O 0.00 0.00 1.16", "N 1.46 -0.84 3.54", "N 0.00 1.68 3.54", "N -1.46 -0.84 3.54", "W 0.00 -1.66 -0.02", "W -1.44 0.83 -0.02", "W 1.44 0.83 -0.02", "N 0.00 0.00 -1.27", "N -1.43 2.48 1.24", "N 1.43 -2.48 1.24", "N 1.43 2.48 1.24", "N -1.43 -2.48 1.24", "N 2.86 0.00 1.24", "Si 1.43 2.48 2.98", "N -2.86 0.00 1.24", "Si -1.43 2.48 2.98", "Si 1.43 -2.48 2.98", "Si 2.86 0.00 2.98", "Si -2.87 0.00 2.98", "Si -1.43 -2.48 2.98"], "next_states_found": [{"higher_by_eV": {"HSE06": 0.25}, "net_spin_μB": 1, "structure": "One O lies 0.06 Å outwards from a site of N, with 1 Si at 1.74 Å and 3 W at 2.14 Å. From it, that site's other neighbours are 1 N at 2.52 Å."}]}, {"charge": -1, "method": "HSE06", "net_spin_μB": 0, "structure": "One Si lies 1.48 Å outwards from a site of Si, with 3 N at 1.91 Å. One O lies 0.09 Å inwards from a site of N, with 3 W at 2.03 Å. From it, that site's other neighbours are 1 N at 2.43 Å. Those two sites are 1.74 Å apart, one above the other.", "Bader_charges_e": ["Si +1.65", "O -1.15"], "one_electron_levels_in_the_gap_eV": {"HSE06": ["0.53: filled, 63% on Si, 31% on N, 6% on W"], "r²SCAN+rVV10 with spin–orbit coupling": ["0.65 (×2): filled"]}, "charge_correction_eV": 1.23, "nearest_atoms": ["Si 0.00 0.00 4.47", "O 0.00 0.00 1.16", "N 0.00 1.69 3.57", "N 1.46 -0.85 3.57", "N -1.46 -0.85 3.57", "W -1.44 0.83 -0.01", "W 1.44 0.83 -0.01", "W 0.00 -1.66 -0.01", "N 0.00 0.00 -1.27", "Si -1.40 2.46 3.00", "Si 1.43 -2.45 3.00", "Si 2.83 -0.01 3.00", "Si 1.41 2.46 3.00", "Si -2.83 -0.01 3.00", "Si -1.43 -2.45 3.00", "N -1.43 2.48 1.25", "N 1.43 -2.48 1.25", "N 1.43 2.48 1.25", "N -2.87 0.00 1.25", "N -1.43 -2.48 1.25", "N 2.87 0.00 1.25"]}], "lowest_neutral_shapes_of_the_search": [{"method": "r²SCAN+rVV10, roughly, in the small cell", "above_the_lowest_eV": 0.0, "net_spin_μB": 1, "structure": "One Si lies 1.10 Å outwards from a site of Si, with 3 N at 1.77 Å. One O lies 0.07 Å inwards from a site of N, with 3 W at 2.05 Å. From it, that site's other neighbours are 1 N at 2.46 Å. Those two sites are 1.73 Å apart, one above the other."}, {"method": "r²SCAN+rVV10, roughly, in the small cell", "above_the_lowest_eV": 0.33, "net_spin_μB": 1, "structure": "One O lies 0.16 Å outwards and 0.15 Å sideways from a site of N, with 1 Si at 1.68 Å and 3 W at 2.13 (×2) and 2.41 Å. From it, that site's other neighbours are 1 N at 2.65 Å."}], "run_times": ["r²SCAN+rVV10 single point in our DFT code (112 atoms): 21 s on 4 vCPUs (AMD EPYC).", "r²SCAN+rVV10 rough relaxations of the search, up to eight in turn, in our DFT code, 16 runs (112 atoms): 65 to 8,628 s each on 4 vCPUs (AMD EPYC, Intel Xeon).", "relaxations with a learned potential, and not DFT (112 atoms): 9 s on one shared H100.", "relaxations with the learned potential PET-MAD, and not DFT (112 atoms): 131 s on 16 vCPUs (Intel Xeon).", "r²SCAN+rVV10 single point in our DFT code, 5 runs (252 atoms): 49 to 146 s each on 16 vCPUs (AMD EPYC, Intel Xeon).", "r²SCAN+rVV10 relaxation in our DFT code, 7 runs (252 atoms): 66 to 268 s each on 16 vCPUs (AMD EPYC, Intel Xeon).", "HSE06 single point in our DFT code (252 atoms): 15 s on one H200.", "HSE06 relaxation in our DFT code, 7 runs (252 atoms): 14 to 34 s each on one H200.", "HSE06 search for a lower electronic state in our DFT code, 3 runs (252 atoms): 46 to 64 s each on one H200.", "r²SCAN+rVV10 search for a lower electronic state in our DFT code, 3 runs (252 atoms): 214 to 370 s each on 16 vCPUs (AMD EPYC).", "screened hybrid single point in our DFT code (252 atoms): 31 s on one H200.", "screened hybrid single point with a search for a lower electronic state in our DFT code, 3 runs (252 atoms): 48 to 115 s each on one H200.", "rev-vdW-DF2 single point in our DFT code (252 atoms): 57 s on 16 vCPUs (AMD EPYC).", "rev-vdW-DF2 relaxation with a search for a lower electronic state in our DFT code, 3 runs (252 atoms): 181 to 288 s each on 16 vCPUs (AMD EPYC, Intel Xeon).", "r²SCAN+rVV10 spin–orbit single point in our DFT code (252 atoms): 18 s on one H200.", "r²SCAN+rVV10 spin–orbit single point with a search for a lower electronic state in our DFT code, 3 runs (252 atoms): 23 to 36 s each on one H200."]}